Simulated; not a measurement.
{"formula": "KLi2RhF6", "space_group": "C2/c", "property": "electric field gradients and quadrupole couplings", "method": {"name": "r²SCAN", "program": "dft", "known_error": "In our tests on 74 crystals, 83 quadrupole couplings of various elements lay typically 10% from the measured ones, and within 25% four times in five, though small ones can be far off."}, "notes": ["The gradients are for atoms at rest. Vzz is the tensor's principal value of largest size. A coupling is the size of eQVzz/h, for the isotope's tabulated quadrupole moment Q (Stone, IAEA, INDC(NDS)-0833, 2021). A site's number counts its element's sites in the structure's order.", "The remaining notes are on the crystal's structure and ground state.", "In our tests on compounds of Rh, Ir, Pd, Pt or Au with oxygen or a halogen, the gap in r²SCAN was typically 30 to 50% narrower than HSE06's, which may itself be too wide."], "structure": {"cell": {"a": 8.339, "b": 10.17, "c": 6.058, "beta": 91.79}, "sites": [["K", "4e", 0, 0.0833, 0.25], ["Li", "8f", 0.1462, 0.3976, 0.3334], ["Rh", "4e", 0, 0.7009, 0.25], ["F", "8f", 0.0634, 0.3056, 0.0667], ["F", "8f", 0.1433, 0.153, 0.6631], ["F", "8f", 0.1535, 0.4397, 0.67]], "relaxed_in": "r²SCAN", "starting_structure": "a calculated one from the Alexandria database"}, "values": {"sites": {"K": {"Vzz_1e21_V_per_m2": -2.8, "asymmetry": 0.73, "isotope": "39K", "quadrupole_coupling_size_MHz": 4.08, "highest_NQR_line_MHz": 2.21}, "Li": {"Vzz_1e21_V_per_m2": 0.047, "asymmetry": 0.8, "Vzz_axis": "at 86° to its shortest bond (to F)", "isotope": "7Li", "quadrupole_coupling_size_MHz": 0.046, "highest_NQR_line_MHz": 0.025}, "Rh": {"Vzz_1e21_V_per_m2": -3.44, "asymmetry": 0.1}, "F1": {"Vzz_1e21_V_per_m2": 14.2, "asymmetry": 0.15}, "F2": {"Vzz_1e21_V_per_m2": 14.0, "asymmetry": 0.09}, "F3": {"Vzz_1e21_V_per_m2": 13.1, "asymmetry": 0.23}}}, "ground_state": {"method": "r²SCAN", "program": "dft", "energy_above_hull_meV_per_atom": 60, "magnetic_order": "none"}, "run_times": {"this_property": ["r²SCAN single point with electric field gradients (20 atoms, 150 k-points): 13 s on 16 vCPUs (Intel Xeon)."]}}